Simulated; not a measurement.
{"formula": "Hf6TaSn", "space_group": "Pm-3", "property": "Mössbauer parameters", "of": {"nucleus": "119Sn"}, "method": {"name": "r²SCAN", "program": "dft", "known_error": "In our tests its isomer shifts missed 27 measured ones by 0.12 mm/s on average, and its splittings were typically a quarter off, and too large for tin(II)."}, "notes": ["The parameters are for atoms at rest. Velocities are for the γ ray of 23.87 keV.", "The isomer shift is against CaSnO₃ or SnO₂, from the density at the nucleus by a straight line that is fitted to the measured shifts of 27 sites. How well it ranks similar crystals hasn't been tested.", "The values leave out spin–orbit coupling."], "values": {"sites": {"Sn": {"isomer_shift_mm_per_s": 1.53, "quadrupole_splitting_mm_per_s": 0}}}, "structure": {"cell": {"a": 5.562}, "sites": [["Hf", "6f", 0.2448, 0, 0.5], ["Ta", "1a", 0, 0, 0], ["Sn", "1b", 0.5, 0.5, 0.5]], "relaxed_in": "r²SCAN", "starting_structure": "a calculated one from the Alexandria database"}, "ground_state": {"method": "r²SCAN", "program": "dft", "energy_above_hull_meV_per_atom": 89, "magnetic_order": "none"}, "notes_on_the_results": {"notes": ["By Löwdin's projections, Sn's valence shell holds 1.27 s and 3.24 p electrons. These counts move charge from anions to cations, so they compare only between sites with like neighbours, and to about 0.03 electron. In a few test crystals an s electron was worth about +3.6 mm/s of shift, and a p electron −0.4."]}, "run_times": {"this_property": ["r²SCAN single point with electric field gradients (8 atoms, 2,662 k-points): 28 s on 16 vCPUs (Intel Xeon).", "r²SCAN single point with electric field gradients (8 atoms, 1,024 k-points): 36 s on 4 vCPUs (Intel Xeon).", "r²SCAN single point (8 atoms, 500 k-points): 29 s on 4 vCPUs (Intel Xeon).", "Together these used 12 vCPU-minutes."]}}